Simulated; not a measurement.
{"material": "amorphous SiO₂/largely crystalline HfO₂ with an oxide layer of 75% Ta and 25% Mg", "family": "dipole layers between amorphous silica and largely crystalline hafnia", "design": {"dopant": "Mg", "codopant": "Ta", "share": 75}, "added_cations_1e14_per_cm2": {"Mg": 1.81, "Ta": 5.44}, "method": "Learned potentials made this structure. NEP89 quenched the two films, and PET-MAD relaxed them, and then, with every mass set to 25 u, melted the middle of the stack at 5000 K, held it at 3200 K for 4.5 ps, cooled it to 1400 K in 9 ps and then to 100 K, and relaxed it. r²SCAN in our DFT code at 500 eV (PAW, Γ point, dipole correction) then relaxed it for up to 12 steps, towards 0.12 eV/Å. Atoms tagged 0 stayed where the potentials put them, and those tagged 2 moved as one body. The undoped stacks' and crystalline oxides' values were calculated beforehand in our DFT code, with the same PAW files. A threshold shift is the vacuum step of a blank, which is the same stack with a layer of HfO₂, less this stack's.", "check_against_measurements": {"summary": "This method missed its check against measured shifts twice. At first, against the stack with no layer, only three of La, Al, Y, Mg and Sc had the right sign, where four were asked. The blank was brought in after that, and Ti, Ta, Sr and three lanthanides were tried, the last with Y standing in for them in the melt. Differences between layers were then 0.32 V off (root mean square), where 0.25 was allowed and predicting no change gives 0.44. Against the blank, ten of the 11 shifts were too negative, and two of the three measured as positive weren't reproduced. The most negative shift was about twice the largest reported for it, and for the four new elements with negative measured shifts, differences were no better than predicting none. So the check supports a large change's direction, and not its size. Most measured doses are unknown, and two values are inferred from abstracts. The other elements, and the gap, thickness and energy, are unchecked.", "properties": {"threshold shift": {"bar": "missed, with differences between layers 0.32 V off, where 0.25 was allowed and predicting no change gives 0.44, and two of three measured positive shifts not reproduced", "least_change_taken_as_resolved": "0.75 V"}}}, "limits": "There is no silicon channel, gate metal or fixed charge, and the layer was put at the interface by hand. The potentials have no explicit long-range electrostatics. PET-MAD's energies favour large dipoles more than r²SCAN's do, so it probably exaggerates differences between layers. The slab's free faces can set its gap. The melt's height is fixed by an assumed volume for each oxide, which the added thickness mostly repeats.", "zero_of_the_shifts": "The blank only adds HfO₂ to HfO₂, which should shift nothing, yet its vacuum step lies 0.26 ± 0.05 V from that of the stack with no layer, for an unknown cause. So the zero of these shifts is unsure by about that much, and those from the blank were mostly more negative than the measured ones. This layer's mean shift is negative from the blank and positive from the stack with no layer, so the calculation doesn't show which way it moves a threshold.", "cells": 127, "threshold_shift_V": {"mean": -0.148, "standard_error": 0.067}, "added_thickness_angstrom": {"mean": 2.886, "standard_error": 0.02}, "slab_gap_r2SCAN_plus_HSE06_opening_eV": {"mean": 4.735, "standard_error": 0.048}, "energy_per_cation_from_crystalline_oxide_eV": {"mean": 0.144, "standard_error": 0.029}, "single_cells_shifts_V": [0.17, -0.68, -0.34, -1.17, -0.88, 0.03, -0.98, -0.45, -0.69, -0.09, -0.71, 0.8, -0.64, -1.76, 0.61, 0.61, -0.74, -0.48, 0.55, 0.39, 0.01, -0.77, -0.42, 0.35, 0.6, -0.08, -1.08, -0.43, -0.0, 1.13, 1.23, -1.18, -0.26, 0.43, 0.53, -0.34, 0.04, -0.24, 0.0, -0.88, -0.44, -0.32, 0.31, 0.08, 0.9, -0.09, -0.08, 1.2, -0.08, -1.05, 0.28, 0.67, -0.15, -0.43, 0.06, 0.0, -0.7, -1.55, 0.34, -1.29, -1.81, 0.55, -0.14, 0.38, -0.87, -0.63, 0.14, -1.42, -0.33, 0.72, 0.22, 0.42, -1.44, -0.34, -1.48, -1.21, 0.07, -1.33, 0.51, -0.87, 0.8, -0.59, -0.64, -0.79, -1.09, 1.59, 1.25, -0.42, -0.54, 0.6, -0.84, 1.06, 1.45, 0.52, -0.78, 0.03, 1.02, -0.22, -0.43, -1.04, -0.82, -0.43, -0.3, 0.14, 0.4, 0.99, 0.09, 0.14, -0.33, 0.37, -0.51, -0.9, 0.02, 0.51, 0.61, -0.68, -1.1, -0.56, 0.51, 0.03, 0.19, 2.37, -0.01, -0.74, -0.9, 0.15, -0.03], "report": "Means over 127 cells, each ± its standard error. Learned potentials melted, quenched and relaxed them, and r²SCAN relaxed their middles further.\nLeft out: 1 because the gap was under 0.2 eV.\nThreshold shift from the blank: −0.15 ± 0.07 V. Single cells scatter by 0.75 V, with quartiles of −0.70, −0.09 and +0.37 V.\nThat is a dipole of −0.05 ± 0.02 D for each added cation, counted positive where the hafnia's side is positive.\nFrom the stack with no layer, the shift would be +0.12 ± 0.08 V. The check against measurements didn't settle which zero is better. Of its oxygens, 37% also bind Si and 48% Hf. Its depths have a standard deviation of 2.1 Å.\nTa: effective coordination number 4.9, with Ta–O bonds of 1.93 Å. Of its oxygens, 24% also bind Si and 59% Hf. Its depths have a standard deviation of 1.7 Å.\nAgainst the stack with no layer, Si–O–Si bridges change by −0.7 ± 0.2 a cell, and oxygens on just one Si by +1.6 ± 0.3. Against the blank, whose HfO₂ itself opens about two bridges, they change by +1.3 ± 0.2 and −2.5 ± 0.3.\nThickness added to the stack with no layer: +2.89 ± 0.02 Å. The melt was held 2.78 Å taller, by an assumed 38.2 Å³ for each added cation with its oxygen, so this thickness mostly repeats an input.\nGap of the whole slab: 4.73 ± 0.05 eV, against 5.09 in the blank. It is r²SCAN's mean of 3.62 eV, plus the 1.12 eV that HSE06 adds in 4 of the cells.\nIn r²SCAN the highest filled state lies 95% on O, with 34% in the two unmelted outer layers. In r²SCAN the lowest empty state lies 49% on Ta, 36% on O, 14% on Hf, with 8% in the two unmelted outer layers. A state's shares are as our DFT code divides it among the atoms, and another division would give other shares.\nEnergy to take in a cation from MgO (space group 225, relaxed in r²SCAN in VASP) and Ta₂O₅ (space group 15, relaxed in r²SCAN in VASP): +0.14 ± 0.03 eV. It includes what the fast quench leaves in the glass.\nr²SCAN's root mean square force on the melted atoms was 0.17 eV/Å before it relaxed them. The largest force left in a cell has a median of 0.10 eV/Å, and is at most 1.37.", "run_times": ["melt and quench of 2 cells with the learned potential PET-MAD, 64 runs (169 atoms): 2,224 to 4,476 s each on 4 vCPUs (AMD EPYC, Intel Xeon).", "r²SCAN relaxation in our DFT code, 128 runs (169 atoms): 119 to 1,225 s each on 16 vCPUs (AMD EPYC, Intel Xeon).", "HSE06 single point in our DFT code, 4 runs (169 atoms): 440 to 830 s each on 16 vCPUs (AMD EPYC, Intel Xeon)."]}